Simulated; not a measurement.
{"material": "A free film of polar orthorhombic (Pca2₁) Hf0.5Zr0.5O2 with (011) faces, 8 layers of cations thick, at its crystal's own lattice, with 3 × (HCl taken up) on each face of the cell", "series": ["A free film of polar orthorhombic (Pca2₁) Hf0.5Zr0.5O2 with (011) faces, 8 layers of cations thick, at its crystal's own lattice, with both faces ended alike. What changes is the ending.", "A free film of a compound in the phase polar orthorhombic (Pca2₁) with (011) faces, 8 layers of cations thick, at its crystal's own lattice, with 3 × (HCl taken up) on each face of the cell. What changes is the compound.", "A free film of Hf0.5Zr0.5O2 with faces that come from the fluorite cube's {110}, 8 layers of cations thick, at its crystal's own lattice, with 3 × (HCl taken up) on each face of the cell. What changes is the phase and its face.", "A free film of polar orthorhombic (Pca2₁) Hf0.5Zr0.5O2 with (011) faces, 8 layers of cations thick, at its crystal's own lattice, with n × (HCl taken up) on each face of the cell. What changes is the number n."], "method": "Plane-wave PAW DFT in VASP 6.6.1, with static nuclei and a 600 eV cutoff, on a neutral periodic film of Zr8Hf8O32Cl6H6 with 14 Å of vacuum and a dipole correction. It was cut from the crystal's r²SCAN+rVV10 structure (indexed on a cell of 5.248, 5.039 and 5.061 Å at 90.0°, 90.2° and 90.0°), with a face of 5.248 × 7.142 Å at 89.9°. Hf and Zr fill alternate planes, which cross the film. Energies are on a 2×1 k-mesh that is shifted off Γ. Levels are on a 2×2 one with Γ, which can miss a band's edge, and so are HSE06's energies, as differences from r²SCAN+rVV10's. One-shot HSE06 is HSE06's energy and levels on r²SCAN+rVV10's orbitals, without self-consistency. There is no vibrational energy, substrate or electrode. The learned potential PET-MAD, with an electrostatic term of ours, relaxed 2517 arrangements of a face on 4 cuts of the crystal, with the inside held, and then 135 whole films. It also relaxed 14 starts made from the forms that like films take at another thickness or strain, in a smaller cell or in a like compound, or from its own with Hf and Zr exchanged. With steps from PET-MAD, r²SCAN+rVV10 relaxed 10 structures, and this is the lowest that keeps the phase. The others ended +0.04, +0.13, +0.19, +0.22, -0.26, +0.82, +0.85, +0.88 and +0.93 eV from it. No larger cell was searched, and no other phase unless this film or a like one fell into it. Every atom was free, with no symmetry. The other functionals' values are single points on that structure and on its crystal's. By our own marks, a film keeps its phase if at most a twentieth of its middle layers' bonds break, as few are new, and as vectors they lie within 0.35 Å of the crystal's on average. A bond that moves by over 1.2 Å counts as broken.", "known_errors": ["We have no measured energy for this sort of ending.", "The crystals' ionisation energies in HSE06, one-shot or self-consistent, against 9 from photoemission on oxides and GaN: 7% off on average (our mark is 10%), and 3 are too large in size; the changes between them are 71% off (mark 50%), and 24 of 27 go the right way. This missed our marks.", "A search with twice the effort, from another seed, found a lower form, by over 0.02 J/m², in 3 of 34 films with an ending or moved ions that keep their phase. The largest gain was 0.09 J/m², or 8% of their mean surface energy.", "The records give the forms so found, but a film with no such start may have missed as much.", "With hydrogen on the faces, the levels depend on which of several nearly tied arrangements is lowest. In 33 of our first 94 watered films with several forms, those within 0.1 eV of each other differed by over 0.5 eV in the vacuum's step, and by up to 1.9 eV, or 30% of an ionisation energy.", "In PBEsol, Quantum ESPRESSO's energies for each area differ from VASP's by 1.1% on average, in 82 of our bare films.", "On average over the 306 of our bare Hf0.5Zr0.5O2 films that had both, one-shot HSE06 differs from self-consistent HSE06 by 0.2% in the energy for each area, +0.05 eV (+0.6%) in the ionisation energy and +0.13 eV (+2.4%) in the gap."], "doubts": ["Some of these results are doubtful; see the notes after them."], "thickness_at_the_crystal's_density_nm": 1.43, "r²SCAN+rVV10_phase": "Of the 81 bonds that its middle has as cut, it has broken 1, and it has made 2 new. As vectors they lie 0.26 Å from the crystal's. The coordination there is 6.4. So it keeps its phase. It is only metastable, as another film that was found lies 0.26 eV a cell (16 meV per cation) lower in r²SCAN+rVV10, at the same lattice. Of the 81 bonds that that one's middle has as cut, it has broken 1, and it has made 6 new. As vectors they lie 0.47 Å from the crystal's. The coordination there is 6.5. So it has left its phase, as it was cut. Of the compound's crystals that we calculated, each turned and strained to fit, the nearest to its middle is tetragonal (P4₂/nmc), with the atoms a root-mean-square 0.15 Å off, and the next is polar orthorhombic (Pca2₁), at 0.41 Å.", "energies": {"about": "The film's energy over that of its crystal and the gases, for the area of its two faces, so it's their mean. The cell takes up 6 HCl, as free molecules at 0 K.", "excess_energy_J_per_m2": {"r²SCAN+rVV10": -0.063, "r²SCAN": -0.066, "PBEsol": -0.147, "LDA": -0.384, "one-shot HSE06": -0.016}, "the_compound's_usual_phase": "monoclinic (P2₁/c)", "the_film's_energy_over_that_phase's_crystal_and_the_gases_meV_per_cation": {"r²SCAN+rVV10": 20.2, "r²SCAN": 35.4, "PBEsol": 12.2, "LDA": -69.0, "one-shot HSE06": 61.3}, "its_own_crystal's_part_of_that_meV_per_cation": {"r²SCAN+rVV10": 38.7, "r²SCAN": 54.6, "PBEsol": 55.2, "LDA": 43.3, "one-shot HSE06": 66.1}, "coverage": "8.00 × (HCl taken up) per nm²", "energy_of_the_change_from_the_bare_film_eV": {"for": "each (HCl taken up)", "r²SCAN+rVV10": -1.636, "r²SCAN": -1.437, "PBEsol": -1.403, "LDA": -1.764, "one-shot HSE06": -1.288, "methods_agree_on_the_sign": "yes"}}, "r²SCAN+rVV10_stress": {"about": "The film's stress beyond its crystal's, as the mean of its two faces. It's positive where a face would shrink, and x is along the cell's first axis.", "excess_stress_N_per_m": {"xx": -1.28, "yy": -2.3, "xy": 0.09}}, "r²SCAN+rVV10_polarisation": {"the_crystal's_bound_charge_by_formal_charges": "0.91 e on each face of the cell (39 μC/cm²), positive on the bottom", "cations'_mean_shift_against_the_anions_along_x_y_and_the_normal_A": {"in_the_crystal": [0.016, 0.204, -0.203], "in_the_film's_middle": [0.016, 0.175, -0.053]}, "about_that_shift": "The film's is the crystal's, plus the mean change in each middle cation's offset from the centre of the 8 anions that are its nearest in the unstrained crystal.", "that_shift_in_the_middle_along_the_crystal's_as_percent_of_it": 56}, "levels_eV": {"the_top's_vacuum_over_the_bottom's": {"r²SCAN+rVV10": 1.07, "r²SCAN": 1.07, "PBEsol": 0.98, "LDA": 0.98}, "about_the_edges": "Against the vacuum beside each face. The film's own edges are its last filled and first empty levels, wherever in the film they lie. The crystal's edges are those of the bulk, placed by the mean potential at the middle layers' cations, so they leave out surface states and confinement.", "the_film's_own_edges": {"r²SCAN+rVV10": {"top": {"ionisation_energy": 8.2, "electron_affinity": 4.97}, "bottom": {"ionisation_energy": 7.13, "electron_affinity": 3.9}, "gap": 3.23}, "one-shot HSE06": {"top": {"ionisation_energy": 8.84, "electron_affinity": 4.5}, "bottom": {"ionisation_energy": 7.78, "electron_affinity": 3.43}, "gap": 4.34}}, "the_crystal's_edges": {"r²SCAN+rVV10": {"top": {"ionisation_energy": 8.9, "electron_affinity": 4.32}, "bottom": {"ionisation_energy": 7.83, "electron_affinity": 3.25}, "gap": 4.58}, "one-shot HSE06": {"top": {"ionisation_energy": 9.65, "electron_affinity": 3.86}, "bottom": {"ionisation_energy": 8.58, "electron_affinity": 2.79}, "gap": 5.79}}, "change_in_the_crystal's_ionisation_energy_from_the_bare_film_as_the_faces'_mean": {"r²SCAN+rVV10": 2.11, "one-shot HSE06": 2.12, "methods_agree_on_the_sign": "yes"}}, "r²SCAN+rVV10_structure": {"about": "Coordinations are Hoppe's effective ones, with their weighted bond lengths. An anion's charge is Bader's, with its hydrogens'. A face's anions are those down to 1.2 Å under its outer layer of cations.", "space_group_within_0.05_A": "P1", "its_cut_leaves_two_like_faces": false, "the_crystal": {"coordination": 6.8, "bond_A": 2.139, "bader_charge_e": 2.67, "anions": ["4 O on 3 cations at 2.11 Å, -1.33 e", "4 O on 4 cations at 2.18 Å, -1.34 e"]}, "layers_of_cations_from_the_top": {"coordination": [6.2, 6.8, 6.4, 6.4, 6.4, 6.4, 6.9, 6.0], "bond_A": [2.203, 2.172, 2.134, 2.121, 2.124, 2.126, 2.157, 2.193], "bader_charge_e": [2.63, 2.67, 2.67, 2.68, 2.67, 2.67, 2.66, 2.58]}, "spacings_between_them_A": [1.781, 1.856, 1.812, 1.8, 1.776, 1.872, 1.635], "their_changes_from_the_crystal's_percent": [0.2, 3.5, 2.0, 0.3, 0.0, 4.3, -8.0], "each_face's_anions_and_any_foreign_ones_inside": {"top": ["2 Cl on 1 cation at 2.52 Å, -0.66 e", "1 Cl on 2 cations at 2.65 Å, -0.70 e", "2 O on 3 cations at 2.05 Å, -1.28 e", "1 OH on 3 cations at 2.28 Å, -0.69 e", "1 OH2 on 1 cation at 2.22 Å, -0.00 e"], "bottom": ["2 Cl on 1 cation at 2.42 Å, -0.65 e", "1 Cl on 2 cations at 2.65 Å, -0.70 e", "2 O on 3 cations at 2.07 Å, -1.29 e", "1 OH on 3 cations at 2.20 Å, -0.68 e", "1 OH2 on 0 cations, +0.05 e"]}, "cell_A": [[5.248, 0.0, 0.0], [0.018, 7.142, 0.0], [0.0, 0.0, 31.9]], "fractional_positions": {"Cl": "0.5942 0.7205 0.7812; 0.1788 0.3125 0.7726; 0.1013 0.8728 0.7305; 0.6270 0.6651 0.2949; 0.0695 0.9647 0.2403; 0.0846 0.4868 0.2372", "H": "0.6534 0.0214 0.7750; 0.8530 0.1882 0.7699; 0.8844 0.4532 0.7366; 0.6710 0.2415 0.2727; 0.4156 0.3133 0.2331; 0.7021 0.3226 0.2188", "O": "0.6753 0.1484 0.7639; 0.7694 0.4615 0.7123; 0.2900 0.4887 0.6931; 0.6009 0.9699 0.6908; 0.1539 0.1892 0.6651; 0.6790 0.2523 0.6494; 0.7012 0.6828 0.6489; 0.1767 0.7521 0.6442; 0.3128 0.4653 0.6038; 0.7727 0.9726 0.5925; 0.8354 0.4336 0.5902; 0.2862 0.0103 0.5897; 0.1387 0.7328 0.5479; 0.6283 0.6773 0.5377; 0.2112 0.2609 0.5347; 0.7109 0.2149 0.5312; 0.3282 0.9802 0.4908; 0.8424 0.9220 0.4820; 0.2691 0.5143 0.4785; 0.7663 0.4773 0.4747; 0.1278 0.2370 0.4371; 0.6266 0.1727 0.4234; 0.2092 0.7582 0.4224; 0.7065 0.7273 0.4191; 0.3221 0.4798 0.3734; 0.2630 0.0205 0.3701; 0.8359 0.4290 0.3695; 0.7596 0.9778 0.3601; 0.1408 0.7453 0.3266; 0.2663 0.2420 0.3118; 0.7655 0.2361 0.3041; 0.5797 0.2474 0.2341", "Zr": "0.4602 0.2340 0.7070; 0.9233 0.9700 0.6527; 0.4506 0.7414 0.5958; 0.9660 0.4934 0.5332; 0.4614 0.2523 0.4801; 0.9582 0.9946 0.4228; 0.4560 0.7640 0.3697; 0.0469 0.4768 0.3151", "Hf": "0.5068 0.7037 0.7067; 0.9953 0.4675 0.6494; 0.5249 0.2391 0.5899; 0.0204 0.0053 0.5389; 0.5176 0.7422 0.4791; 0.0118 0.5067 0.4251; 0.5356 0.2401 0.3608; 0.0336 0.0136 0.3128"}}, "notes_on_the_results": {"doubts": ["By formal charges, the crystal's polarisation and any moved ions leave over 11 μC/cm² on each face. So its energy and stress include those of the field and the changed polarisation throughout it, and aren't its faces' own.", "The bare film that its change counts from is only metastable, 0.35 J/m² over one that has left the phase, in r²SCAN+rVV10.", "No barrier towards the lower film was calculated, so this one may only rest on a shoulder on the way there.", "Some of its molecules are on no cation, and can turn at little cost, so its levels and the vacuum's step are those of just one of many nearly tied arrangements."]}, "run_times": ["a crystal's r²SCAN+rVV10 relaxation in VASP, with steps from PET-MAD, 5 runs (12 to 24 atoms): 246 to 776 s each on 16 vCPUs (AMD EPYC, Intel Xeon).", "a search of the faces with the learned potential PET-MAD, 8 runs (48 to 60 atoms): 414 to 866 s each on 16 vCPUs (AMD EPYC, Intel Xeon).", "a film's r²SCAN+rVV10 relaxation in VASP, with steps from PET-MAD, 17 runs (48 to 60 atoms): 392 to 2,448 s each on 16 vCPUs (AMD EPYC, Intel Xeon).", "relaxations with the learned potential PET-MAD, 5 runs (48 to 60 atoms): 80 to 94 s each on 8 vCPUs (AMD EPYC, Intel Xeon).", "a film's single points in VASP, in r²SCAN+rVV10, r²SCAN, PBEsol and the LDA, with Bader's charges by critic2, 2 runs (48 to 60 atoms): 595 to 755 s each on 16 vCPUs (Intel Xeon).", "a film's one-shot HSE06 single point in VASP, after one in r²SCAN+rVV10, 2 runs (48 to 60 atoms): 780 to 895 s each on 16 vCPUs (AMD EPYC, Intel Xeon).", "a crystal's single points in VASP, in r²SCAN+rVV10, r²SCAN, PBEsol and the LDA, with Bader's charges by critic2 (12 atoms): 135 s on 8 vCPUs (AMD EPYC).", "a crystal's one-shot HSE06 single point in VASP, after one in r²SCAN+rVV10, 3 runs (12 atoms): 174 to 210 s each on 8 vCPUs (AMD EPYC).", "a crystal's single points in VASP, in r²SCAN+rVV10, r²SCAN, PBEsol and the LDA, with Bader's charges by critic2, 2 runs (12 atoms): 169 to 322 s each on 16 vCPUs (AMD EPYC).", "a film's HSE06 single point in VASP, after one in r²SCAN+rVV10 (48 atoms): 4,811 s on 32 vCPUs (AMD EPYC).", "a crystal's HSE06 single point in VASP, after one in r²SCAN+rVV10 (12 atoms): 1,441 s on 32 vCPUs (AMD EPYC).", "a molecule's r²SCAN+rVV10 relaxation in VASP, and its single points in the other functionals (2 atoms): 239 s on 16 vCPUs (AMD EPYC)."]}